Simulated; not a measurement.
{"formula": "BaClF", "space_group": "P4/nmm", "property": "refractive index and optical absorption", "method": {"name": "r²SCAN by independent particles, moved to HSE06's gap, without excitons, local fields, phonons or spin–orbit coupling", "program": "dft", "known_error": "In our tests on 54 crystals with direct gaps over 1.2 eV, it missed the refractive index measured below the gap by 3% on average, while Abbe numbers were about a quarter too high, and absorption near the edge was often only half the measured."}, "notes": ["The onsets rest on HSE06's gap, which is too narrow in such halides, and leave out excitons, which lower a real edge and so take back part of that error. In our tests on five, that gap lay from 1.5 eV under the measured edge of absorption to 0.3 above it.", "The remaining notes are on the crystal's structure and ground state.", "The gap of a halide in r²SCAN is typically 25 to 35% too narrow, by our tests."], "values": {"refractive_index_at_long_wavelengths": 1.68, "electronic_permittivity": 2.83, "refractive_index_at_589_nm": 1.7, "refractive_index_at_589_nm_by_polarisation": {"across c": 1.7, "along c": 1.69}, "birefringence_at_long_wavelengths": 0.011, "birefringence_at_589_nm": 0.012, "abbe_number": 57, "onset_of_direct_absorption_at_1_per_μm_eV": 7.57, "onset_above_band_gap_eV": 0.73, "onset_of_direct_absorption_at_10_per_μm_eV": 8.16, "direct_absorption_at_589_nm_per_μm": 0, "efficiency_of_an_ideal_solar_cell_0.5_μm_thick_by_direct_absorption_percent": 0.0}, "measured": ["The measured refractive index is 1.648, for light polarised along c, on a powder (Swanson et al., NBS Monograph 25, Section 10, 1972).", "The measured refractive index is 1.66, for light polarised in the basal plane, on a powder (Swanson et al., NBS Monograph 25, Section 10, 1972).", "An index that is measured with visible or near-infrared light lies above its long-wavelength limit, and the more so the nearer the light is to the gap.", "Measured: refractive index 1.64 (tetragonal, at 589 nm, single index listed).", "Measured: refractive index 1.64 (at 589 nm, in the basal plane, 298 K).", "Measured: refractive index 1.633 (at 589 nm, along c, 298 K).", "Measured: refractive index 1.64 (tetragonal, at 589 nm)."], "structure": {"origin_choice": 2, "cell": {"a": 4.405, "c": 7.24}, "sites": [["Ba", "2c", 0.25, 0.25, 0.2039], ["Cl", "2c", 0.25, 0.25, 0.6495], ["F", "2a", 0.75, 0.25, 0]], "relaxed_in": "r²SCAN", "starting_structure": "a measured one from the Crystallography Open Database"}, "ground_state": {"method": "r²SCAN", "program": "dft", "energy_above_hull_meV_per_atom": 0, "magnetic_order": "none"}, "notes_on_the_results": {"notes": ["Every transition is moved up by 0.88 eV, which makes the least direct gap 6.83 eV, as in HSE06. That is also its band gap.", "The transition across r²SCAN's least direct gap, at Γ, is forbidden or nearly so: its Kane energy 2|p|²/m is under 0.01 eV. The first transition at that point whose mean Kane energy is 1 eV or more lies 0.73 eV higher.", "Direct absorption that is under 1 per μm, but can still matter in a thick piece, begins at the least direct gap of 6.83 eV.", "Some polarisation reaches 1 per μm at 7.55 eV, and at 7.84 eV all of them do, a spread of 0.29 eV. By axis, it is first reached at 7.55 eV across c and 7.84 eV along c.", "Up to 14 eV, the mean ε₂, smoothed, has peaks of 6.7 at 9.0 eV, 5.4 at 10.3 eV and 2.5 at 13.1 eV."]}, "run_times": {"this_property": ["HSE06 single point with band energies (6 atoms, 75 k-points, bands at 5 k-points): 9 s on 16 vCPUs (AMD EPYC).", "r²SCAN single point with independent-particle optics, 2 runs (6 atoms, 128 k-points): 7 s (1 k-point for the optics, 28 empty bands) and 2.2 min (39 empty bands) on 4 vCPUs (AMD EPYC).", "Together these used 12 vCPU-minutes."]}}